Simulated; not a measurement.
{"formula": "MnTi4(PO4)6", "space_group": "R-3", "property": "Raman spectrum", "method": {"name": "harmonic modes at Γ, from force constants by displacements in r²SCAN+U, and Raman tensors by perturbation theory in PBEsol, with Placzek's formula for a powder's areas at 532 nm and 300 K, off resonance", "program": "The DFT code, with our own scripts for the modes, their symmetries and their areas", "known_error": "In our tests on 11 magnets with a gap, ten of them with a U, half of 62 measured Raman lines were met within 1.2%, and nine in ten within 3.8%."}, "notes": ["Strongest means of largest area. Widths aren't calculated, and a narrow line may stand taller.", "At third order the DFT code takes a magnet only in a GGA without a U, whose gap is usually far too narrow, and the response may then be several times too large. So the lines' areas, the permittivity and any longitudinal frequency are unsettled, and nothing that rests on them counts as a value.", "Only a few kinds of bond are examined in naming a mode's motion, so it may also stretch others.", "Scattering by magnons is left out.", "The remaining notes are on the crystal's structure and ground state.", "In our tests on oxides of divalent Mn or Ni, the gap in r²SCAN with a U was mostly too narrow, by up to 1.8 eV.", "r²SCAN+U can choose the wrong magnetic order, or give one to a crystal that really has none."], "caution": "Some of these results are doubtful; see the notes after them.", "values": {"lines_allowed_by_symmetry": 34, "strongest_line_cm-1": null, "strongest_line_percent_of_area": null, "strongest_line_efficiency_1e-9_per_cm_per_sr": null, "total_efficiency_1e-9_per_cm_per_sr": null, "lines": [{"frequency_cm-1": 71, "symmetry": "Ag", "area_percent_of_strongest": null, "kinetic_energy_and_motion": "O 99%; turns PO₄ groups"}, {"frequency_cm-1": 75, "symmetry": "Eg", "area_percent_of_strongest": null, "kinetic_energy_and_motion": "O 90%; turns PO₄ groups"}, {"frequency_cm-1": 148, "symmetry": "Eg", "area_percent_of_strongest": null, "kinetic_energy_and_motion": "O 71%, P 18%; shifts PO₄ groups"}, {"frequency_cm-1": 153, "symmetry": "Ag", "area_percent_of_strongest": null, "kinetic_energy_and_motion": "O 50%, Ti 33%, P 17%"}, {"frequency_cm-1": 169, "symmetry": "Eg", "area_percent_of_strongest": null, "kinetic_energy_and_motion": "O 60%, Ti 25%, P 15%"}, {"frequency_cm-1": 184, "symmetry": "Ag", "area_percent_of_strongest": null, "kinetic_energy_and_motion": "O 83%, P 16%"}, {"frequency_cm-1": 199, "symmetry": "Ag", "area_percent_of_strongest": null, "kinetic_energy_and_motion": "O 44%, Ti 32%, P 24%"}, {"frequency_cm-1": 206, "symmetry": "Eg", "area_percent_of_strongest": null, "kinetic_energy_and_motion": "O 51%, Ti 29%, P 19%"}, {"frequency_cm-1": 244, "symmetry": "Eg", "area_percent_of_strongest": null, "kinetic_energy_and_motion": "O 83%; turns PO₄ groups"}, {"frequency_cm-1": 257, "symmetry": "Ag", "area_percent_of_strongest": null, "kinetic_energy_and_motion": "O 78%"}, {"frequency_cm-1": 269, "symmetry": "Eg", "area_percent_of_strongest": null, "kinetic_energy_and_motion": "O 86%"}, {"frequency_cm-1": 288, "symmetry": "Ag", "area_percent_of_strongest": null, "kinetic_energy_and_motion": "O 51%, Ti 44%"}, {"frequency_cm-1": 311, "symmetry": "Ag", "area_percent_of_strongest": null, "kinetic_energy_and_motion": "O 56%, Ti 43%"}, {"frequency_cm-1": 348, "symmetry": "Eg", "area_percent_of_strongest": null, "kinetic_energy_and_motion": "O 63%, Ti 32%"}, {"frequency_cm-1": 363, "symmetry": "Eg", "area_percent_of_strongest": null, "kinetic_energy_and_motion": "O 66%, Ti 31%"}, {"frequency_cm-1": 378, "symmetry": "Ag", "area_percent_of_strongest": null, "kinetic_energy_and_motion": "O 82%, P 16%"}, {"frequency_cm-1": 435, "symmetry": "Eg", "area_percent_of_strongest": null, "kinetic_energy_and_motion": "O 78%, Ti 19%; bends PO₄ groups"}, {"frequency_cm-1": 439, "symmetry": "Ag", "area_percent_of_strongest": null, "kinetic_energy_and_motion": "O 91%; bends PO₄ groups"}, {"frequency_cm-1": 440, "symmetry": "Ag", "area_percent_of_strongest": null, "kinetic_energy_and_motion": "O 96%; bends PO₄ groups"}, {"frequency_cm-1": 449, "symmetry": "Eg", "area_percent_of_strongest": null, "kinetic_energy_and_motion": "O 90%; bends PO₄ groups"}, {"frequency_cm-1": 533, "symmetry": "Eg", "area_percent_of_strongest": null, "kinetic_energy_and_motion": "O 61%, P 38%; bends PO₄ groups"}, {"frequency_cm-1": 555, "symmetry": "Ag", "area_percent_of_strongest": null, "kinetic_energy_and_motion": "O 61%, P 39%; bends PO₄ groups"}, {"frequency_cm-1": 597, "symmetry": "Eg", "area_percent_of_strongest": null, "kinetic_energy_and_motion": "O 60%, P 27%; bends PO₄ groups"}, {"frequency_cm-1": 599, "symmetry": "Ag", "area_percent_of_strongest": null, "kinetic_energy_and_motion": "O 54%, P 29%, Ti 17%; bends PO₄ groups"}, {"frequency_cm-1": 646, "symmetry": "Eg", "area_percent_of_strongest": null, "kinetic_energy_and_motion": "O 60%, P 30%; bends PO₄ groups"}, {"frequency_cm-1": 686, "symmetry": "Ag", "area_percent_of_strongest": null, "kinetic_energy_and_motion": "O 65%, P 23%; bends PO₄ groups"}, {"frequency_cm-1": 951, "symmetry": "Eg", "area_percent_of_strongest": null, "kinetic_energy_and_motion": "O 64%, P 36%; stretches P–O antisymmetrically"}, {"frequency_cm-1": 974, "symmetry": "Eg", "area_percent_of_strongest": null, "kinetic_energy_and_motion": "O 62%, P 37%; stretches P–O antisymmetrically"}, {"frequency_cm-1": 1005, "symmetry": "Ag", "area_percent_of_strongest": null, "kinetic_energy_and_motion": "O 63%, P 36%; stretches P–O antisymmetrically"}, {"frequency_cm-1": 1047, "symmetry": "Eg", "area_percent_of_strongest": null, "kinetic_energy_and_motion": "O 70%, P 29%; stretches P–O antisymmetrically"}, {"frequency_cm-1": 1067, "symmetry": "Ag", "area_percent_of_strongest": null, "kinetic_energy_and_motion": "O 59%, P 41%; stretches P–O antisymmetrically"}, {"frequency_cm-1": 1082, "symmetry": "Ag", "area_percent_of_strongest": null, "kinetic_energy_and_motion": "O 98%; stretches P–O symmetrically"}, {"frequency_cm-1": 1083, "symmetry": "Eg", "area_percent_of_strongest": null, "kinetic_energy_and_motion": "O 85%; stretches P–O"}, {"frequency_cm-1": 1217, "symmetry": "Ag", "area_percent_of_strongest": null, "kinetic_energy_and_motion": "O 69%, P 31%; stretches P–O antisymmetrically"}], "optical_modes_by_where_symmetry_allows_them": {"Raman": "17Ag + 17Eg", "infrared": "17Au + 17Eu"}, "mean_electronic_permittivity_in_PBEsol": null}, "structure": {"cell": {"a": 8.574, "c": 21.021}, "sites": [["Mn", "3a", 0, 0, 0], ["Ti", "6c", 0, 0, 0.1468], ["Ti", "6c", 0, 0, 0.3658], ["P", "18f", 0.0063, 0.2906, 0.7469], ["O", "18f", 0.0078, 0.1905, 0.8077], ["O", "18f", 0.0217, 0.1963, 0.6884], ["O", "18f", 0.0202, 0.8373, 0.9202], ["O", "18f", 0.0322, 0.2, 0.4158]], "relaxed_in": "r²SCAN+U (U = 1.7 eV on Mn and 1.4 eV on Ti)", "starting_structure": "a calculated one from the Materials Project"}, "ground_state": {"method": "r²SCAN+U", "program": "dft", "energy_above_hull_meV_per_atom": 0, "magnetic_order": "ferromagnetic", "kind_of_order_is_decided_in_this_method": false}, "notes_on_the_results": {"notes": ["By the unsettled areas, the line of largest area, at 1005 cm⁻¹ and of symmetry Ag, has an efficiency of 367 × 10⁻⁹ per cm and steradian, and 15% of the area of all the lines. Together, they have 2368 × 10⁻⁹ per cm and steradian.", "In the vibration at 1005 cm⁻¹, with the largest move of an atom taken as 0.1 Å, the first-order changes of length include −0.13 to +0.16 Å for P–O (1.51 to 1.55 Å long, and changing most at 1.55), −0.05 to +0.07 Å for Ti–O (1.87 to 2.05 Å long, and changing most at 1.87) and −0.08 Å for Mn–O (2.24 Å long).", "For the three strongest lines by the unsettled areas, the sites with at least 15% of the kinetic energy are: O3 (38%), P (36%) and O1 (24%) in the Ag line at 1005 cm⁻¹; Ti1 (41%), O4 (23%) and O2 (19%) in the Ag line at 311 cm⁻¹; O3 (33%), O1 (29%) and O2 (21%) in the Ag line at 439 cm⁻¹. An element's sites are numbered in the structure's order.", "With a least direct gap of only 1.92 eV in PBEsol, the Raman strengths are rough, and in our test a gap of 1.2 eV gave ZnO the wrong strongest line. They grow fast as a gap narrows, so any error in the gap shows in them, and a laser of 2.33 eV that is near the real gap, or above it, gives other strengths, by resonance.", "A separate calculation of its harmonic spectrum, by frozen waves, found no imaginary mode at its own wavevectors.", "The remaining notes are on the crystal's structure and ground state.", "The magnetic order is undecided, since the lowest states are too close to rank with confidence. The spins lie 8.6 Å or more apart and hardly couple, so they would be paramagnetic at all but the lowest temperatures.", "The gap depends on the order: in r²SCAN+U and on the same k-points, another state, with opposed spins and no net moment, has a gap that is 0.08 eV wider."]}, "run_times": {"this_property": ["r²SCAN+U finite-difference Γ-point phonons with their ground state (35 atoms, 3×3×3 k-mesh, spin-polarised): 18 min on 16 vCPUs (AMD EPYC).", "PBEsol single point, 2 runs (35 atoms, 3×3×3 k-mesh, spin-polarised): 16 s each on 4 vCPUs (AMD EPYC).", "PBEsol single point (35 atoms, 98 k-points, spin-polarised): 13 s on 16 vCPUs (AMD EPYC).", "PBEsol DFPT Raman tensors and χ⁽²⁾ with their ground state (35 atoms, 3×3×3 k-mesh, 4×4×4 k-mesh for the field's response in a reduced basis, spin-polarised): 23 min on 16 vCPUs (AMD EPYC).", "PBEsol single point with band energies, 2 runs (35 atoms, 98 k-points, spin-polarised): 24 s (bands at 60 k-points) and 29 s (bands at 45 k-points) on 16 vCPUs (AMD EPYC).", "Together these used 11 vCPU-hours."]}}